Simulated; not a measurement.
{"formula": "BaMg4Zn4", "space_group": "P4_2/nmc", "property": "Bader charges", "method": {"name": "r²SCAN, with Bader's analysis of the density", "program": "our DFT code", "known_error": "In our tests on over 100 crystals, our DFT code's and VASP's mean charges of an element differed by 0.01 e in the median, and by about 0.3 e at most, in perchlorates, where our DFT code's match a calculation with all the electrons."}, "notes": ["A Bader charge is not an oxidation state: in a salt it's usually smaller, and in an alloy it also counts how the atoms share the space.", "Our own script averages the atoms' charges, and gives any maximum of the density on a bond between two like atoms of a non-metal or metalloid to those atoms.", "Electrons between the atoms, as in an electride, count as an atom's unless the density has a maximum there."], "values": {"mean_charges_e": {"Ba": 1.23, "Mg": 1.38, "Zn": -1.69}, "mean_basin_volumes_Å3": {"Ba": 30.2, "Mg": 8.8, "Zn": 35.2}}, "structure": {"origin_choice": 2, "cell": {"a": 6.661, "c": 9.291}, "sites": [["Ba", "2a", 0.75, 0.25, 0.75], ["Mg", "8g", 0.25, -0.0007, 0.6305], ["Zn", "8g", 0.25, 0.0679, 0.9239]], "relaxed_in": "r²SCAN", "starting_structure": "a calculated one from the Alexandria database"}, "ground_state": {"method": "r²SCAN", "program": "our DFT code", "energy_above_hull_meV_per_atom": 53, "magnetic_order": "none"}, "run_times": {"this_property": ["Our DFT code, r²SCAN single point with Bader charges (18 atoms, 216 k-points): 20 s on 16 vCPUs (Intel Xeon)."]}}